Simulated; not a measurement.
{"formula": "Mg2Ag4In3", "space_group": "R-3m", "property": "electric field gradients and quadrupole couplings", "method": {"name": "r²SCAN", "program": "dft", "known_error": "In our tests on 74 crystals, 83 quadrupole couplings of various elements lay typically 10% from the measured ones, and within 25% four times in five, though small ones can be far off."}, "notes": ["The gradients are for atoms at rest. Vzz is the tensor's principal value of largest size. A coupling is the size of eQVzz/h, for the isotope's tabulated quadrupole moment Q (Stone, IAEA, INDC(NDS)-0833, 2021). A site's number counts its element's sites in the structure's order.", "Spin–orbit coupling is left out, which can move the gradients at and beside In. In our tests it moved some heavy elements' by next to nothing, and Bi's in Bi₂Se₃ by over half."], "caution": "Some of these results are doubtful; see the notes after them.", "values": {"sites": {"Mg": {"Vzz_1e21_V_per_m2": 1.15, "asymmetry": 0.0, "isotope": "25Mg", "quadrupole_coupling_size_MHz": 5.52, "highest_NQR_line_MHz": 1.65}, "Ag1": {"Vzz_1e21_V_per_m2": -3.4, "asymmetry": 0.02}, "Ag2": {"Vzz_1e21_V_per_m2": null}, "In1": {"Vzz_1e21_V_per_m2": -5.43, "asymmetry": 0.02, "Vzz_axis": "along c (towards a neighbouring Ag)", "isotope": "115In", "quadrupole_coupling_size_MHz": 101, "highest_NQR_line_MHz": 16.9}, "In2": {"Vzz_1e21_V_per_m2": -7.76, "asymmetry": 0.01, "Vzz_axis": "along c (towards a neighbouring Ag)", "isotope": "115In", "quadrupole_coupling_size_MHz": 145, "highest_NQR_line_MHz": 24.1}}}, "structure": {"cell": {"a": 4.697, "c": 28.611}, "sites": [["Mg", "6c", 0, 0, 0.401], ["Ag", "6c", 0, 0, 0.0983], ["Ag", "6c", 0, 0, 0.2952], ["In", "3a", 0, 0, 0], ["In", "6c", 0, 0, 0.1954]], "relaxed_in": "r²SCAN", "starting_structure": "a calculated one from the Alexandria database"}, "ground_state": {"method": "r²SCAN", "program": "dft", "energy_above_hull_meV_per_atom": 8, "magnetic_order": "none"}, "notes_on_the_results": {"notes": ["In 10²¹ V/m², Vzz comes out as +0.1 (asymmetry 0.41) at Ag2. That isn't given as a value, since it changes much with the k-points.", "By Löwdin's projections, In1's p orbital along the axis of Vzz holds 1.12 electrons, and the two across it 1.09 each on average; In2's p orbital along the axis of Vzz holds 0.97 electrons, and the two across it 0.81 each on average. These counts move charge from anions to cations, so they compare only between sites with like neighbours, and to about 0.03 electron. In our tests an imbalance of under 0.2 electron followed the gradient poorly.", "At Mg and Ag1, a coarser mesh of k-points may change the gradient by up to a quarter, or by 0.04 × 10²¹ V/m² where it is small.", "The remaining notes are on the crystal's structure and ground state.", "The crystal's relaxation began in space group P-1 with 9 atoms in the primitive cell, and ended within 0.03 Å of the higher symmetry of space group R-3m."]}, "run_times": {"this_property": ["r²SCAN single point with electric field gradients, 2 runs (9 atoms): 31 s (1,120 k-points) and 59 s (2,268 k-points) on 16 vCPUs (AMD EPYC).", "r²SCAN single point (9 atoms, 528 k-points): 26 s on 16 vCPUs (AMD EPYC).", "Together these used 31 vCPU-minutes."]}}